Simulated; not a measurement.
{"formula": "Na2MgCl4", "space_group": "Pbam", "property": "infrared spectrum", "method": {"name": "r²SCAN, from the harmonic vibrations at Γ and the Born charges", "program": "dft", "known_error": "In our tests of r²SCAN on 200 measured infrared and Raman lines of 41 crystals, half of the frequencies were within 1.6% and nine in ten within 7%, soft ones worst, but no intensity was compared with a measurement."}, "notes": ["By symmetry, the optical modes are 6Ag + 6B1g + 3B2g + 3B3g, seen in Raman spectra alone; 3B1u + 7B2u + 7B3u, seen in infrared spectra alone; and 4Au, seen in neither.", "Only a few kinds of bond are examined in naming a mode's motion, so it may also stretch others.", "The lines are at their harmonic, transverse frequencies. Stability away from Γ wasn't calculated. Intensities are areas, averaged over directions and for a mole of the formula as it's written. A relative one has the largest as 100, and is null where symmetry forbids the line. Brackets give the direction of the field that is absorbed. Only the main shares of the kinetic energy are given.", "The remaining notes are on the crystal's structure and ground state.", "The gap of a halide in r²SCAN is typically 25 to 35% too narrow, by our tests."], "caution": "The crystal's structure or ground state is in some doubt; see the notes after the results.", "values": {"infrared_active_lines": 17, "strongest_line_cm-1": 190, "its_intensity_km_per_mol": 266, "total_intensity_km_per_mol": 1248, "highest_polar_longitudinal_frequency_cm-1": 358, "lines": [{"frequency_cm-1": 58, "symmetry": "Ag", "relative_intensity": null, "raman_active": true, "kinetic_energy": "Cl 74%, Na 26%"}, {"frequency_cm-1": 64, "symmetry": "B2u (∥ b)", "relative_intensity": 9, "raman_active": false, "kinetic_energy": "Cl 67%, Na 19%"}, {"frequency_cm-1": 71, "symmetry": "Au", "relative_intensity": null, "raman_active": false, "kinetic_energy": "Cl 73%, Mg 27%"}, {"frequency_cm-1": 74, "symmetry": "B2g", "relative_intensity": null, "raman_active": true, "kinetic_energy": "Na 51%, Cl 49%"}, {"frequency_cm-1": 85, "symmetry": "B3u (∥ a)", "relative_intensity": 5, "raman_active": false, "kinetic_energy": "Cl 62%, Na 32%"}, {"frequency_cm-1": 98, "symmetry": "B1g", "relative_intensity": null, "raman_active": true, "kinetic_energy": "Cl 72%, Na 28%"}, {"frequency_cm-1": 103, "symmetry": "B3u (∥ a)", "relative_intensity": 0, "raman_active": false, "kinetic_energy": "Na 56%, Cl 27%, Mg 17%"}, {"frequency_cm-1": 105, "symmetry": "B1u (∥ c)", "relative_intensity": 0, "raman_active": false, "kinetic_energy": "Cl 48%, Na 32%, Mg 20%"}, {"frequency_cm-1": 116, "symmetry": "Ag", "relative_intensity": null, "raman_active": true, "kinetic_energy": "Na 82%, Cl 18%"}, {"frequency_cm-1": 117, "symmetry": "B2u (∥ b)", "relative_intensity": 39, "raman_active": false, "kinetic_energy": "Na 57%, Cl 36%"}, {"frequency_cm-1": 121, "symmetry": "B3g", "relative_intensity": null, "raman_active": true, "kinetic_energy": "Cl 99%"}, {"frequency_cm-1": 125, "symmetry": "B2g", "relative_intensity": null, "raman_active": true, "kinetic_energy": "Cl 100%"}, {"frequency_cm-1": 130, "symmetry": "B3u (∥ a)", "relative_intensity": 10, "raman_active": false, "kinetic_energy": "Cl 76%, Na 19%"}, {"frequency_cm-1": 132, "symmetry": "Ag", "relative_intensity": null, "raman_active": true, "kinetic_energy": "Cl 53%, Na 47%"}, {"frequency_cm-1": 135, "symmetry": "B1g", "relative_intensity": null, "raman_active": true, "kinetic_energy": "Cl 53%, Na 47%"}, {"frequency_cm-1": 141, "symmetry": "B3g", "relative_intensity": null, "raman_active": true, "kinetic_energy": "Na 99%"}, {"frequency_cm-1": 142, "symmetry": "Au", "relative_intensity": null, "raman_active": false, "kinetic_energy": "Na 99%"}, {"frequency_cm-1": 143, "symmetry": "B3g", "relative_intensity": null, "raman_active": true, "kinetic_energy": "Cl 99%"}, {"frequency_cm-1": 148, "symmetry": "Au", "relative_intensity": null, "raman_active": false, "kinetic_energy": "Cl 92%"}, {"frequency_cm-1": 163, "symmetry": "B2u (∥ b)", "relative_intensity": 14, "raman_active": false, "kinetic_energy": "Cl 49%, Na 40%"}, {"frequency_cm-1": 174, "symmetry": "Ag", "relative_intensity": null, "raman_active": true, "kinetic_energy": "Cl 93%"}, {"frequency_cm-1": 183, "symmetry": "B3u (∥ a)", "relative_intensity": 37, "raman_active": false, "kinetic_energy": "Cl 56%, Na 43%"}, {"frequency_cm-1": 185, "symmetry": "B1g", "relative_intensity": null, "raman_active": true, "kinetic_energy": "Na 73%, Cl 27%"}, {"frequency_cm-1": 189, "symmetry": "B2u (∥ b)", "relative_intensity": 2, "raman_active": false, "kinetic_energy": "Cl 91%"}, {"frequency_cm-1": 190, "symmetry": "B2g", "relative_intensity": null, "raman_active": true, "kinetic_energy": "Cl 51%, Na 49%"}, {"frequency_cm-1": 190, "symmetry": "B1u (∥ c)", "relative_intensity": 100, "raman_active": false, "kinetic_energy": "Cl 46%, Na 44%"}, {"frequency_cm-1": 193, "symmetry": "B3u (∥ a)", "relative_intensity": 25, "raman_active": false, "kinetic_energy": "Cl 72%, Na 25%"}, {"frequency_cm-1": 195, "symmetry": "Ag", "relative_intensity": null, "raman_active": true, "kinetic_energy": "Cl 64%, Na 36%"}, {"frequency_cm-1": 198, "symmetry": "B1g", "relative_intensity": null, "raman_active": true, "kinetic_energy": "Cl 78%, Na 22%"}, {"frequency_cm-1": 207, "symmetry": "Au", "relative_intensity": null, "raman_active": false, "kinetic_energy": "Mg 66%, Cl 34%", "motion": "stretches Mg–Cl"}, {"frequency_cm-1": 208, "symmetry": "B1u (∥ c)", "relative_intensity": 68, "raman_active": false, "kinetic_energy": "Mg 59%, Cl 39%", "motion": "stretches Mg–Cl"}, {"frequency_cm-1": 212, "symmetry": "B2u (∥ b)", "relative_intensity": 1, "raman_active": false, "kinetic_energy": "Cl 53%, Na 44%"}, {"frequency_cm-1": 213, "symmetry": "B1g", "relative_intensity": null, "raman_active": true, "kinetic_energy": "Cl 89%"}, {"frequency_cm-1": 238, "symmetry": "Ag", "relative_intensity": null, "raman_active": true, "kinetic_energy": "Cl 98%"}, {"frequency_cm-1": 243, "symmetry": "B1g", "relative_intensity": null, "raman_active": true, "kinetic_energy": "Cl 80%, Na 20%"}, {"frequency_cm-1": 267, "symmetry": "B2u (∥ b)", "relative_intensity": 50, "raman_active": false, "kinetic_energy": "Mg 80%, Cl 18%", "motion": "stretches Mg–Cl"}, {"frequency_cm-1": 273, "symmetry": "B3u (∥ a)", "relative_intensity": 66, "raman_active": false, "kinetic_energy": "Mg 81%, Cl 17%", "motion": "stretches Mg–Cl"}, {"frequency_cm-1": 319, "symmetry": "B2u (∥ b)", "relative_intensity": 41, "raman_active": false, "kinetic_energy": "Mg 74%, Cl 19%", "motion": "stretches Mg–Cl"}, {"frequency_cm-1": 341, "symmetry": "B3u (∥ a)", "relative_intensity": 1, "raman_active": false, "kinetic_energy": "Mg 75%, Cl 24%", "motion": "stretches Mg–Cl"}]}, "structure": {"cell": {"a": 6.88, "b": 11.881, "c": 3.799}, "sites": [["Na", "4g", 0.0838, 0.3193, 0], ["Mg", "2b", 0, 0, 0.5], ["Cl", "4g", 0.2373, 0.0443, 0], ["Cl", "4h", 0.1218, 0.8046, 0.5]], "relaxed_in": "r²SCAN", "starting_structure": "a calculated one from the Materials Project"}, "ground_state": {"method": "r²SCAN", "program": "dft", "energy_above_hull_meV_per_atom": 8, "magnetic_order": "none"}, "notes_on_the_results": {"notes": ["The Born charges, as means over directions and each element's atoms, are 1.13 for Na, 2.08 for Mg and −1.09 for Cl.", "The remaining notes are on the crystal's structure and ground state.", "Learned potentials relaxed some other structures of this formula and put them higher, and DFT didn't calculate them, so one may still be lower."]}, "run_times": {"this_property": ["r²SCAN DFPT Γ-point phonons, permittivity and Born charges with their ground state (14 atoms, 30 k-points, further k-points of its own for the field's response): 1.9 min on 4 vCPUs (Intel Xeon Platinum 8488C)."]}}